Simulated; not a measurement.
{"formula": "CuGa2AsTe2", "space_group": "I-4m2", "property": "point defect", "of": {"defect": "Te vacancy"}, "method": {"name": "r²SCAN+rVV10 supercell at one k-point, searched from several starting structures in PBEsol, corrected for its size, and set against HSE06's band edges", "program": "VASP 6.6.1, with our DFT code for the band edges and the permittivity, and pydefect 0.10.1 for the correction", "known_error": "Seven anion vacancies' levels were 0.6 eV from measured ones on average; formation energies were 0.5 eV off for Schottky and Frenkel pairs, nearly all in halides, and a like calculation of neutral oxygen vacancies was 0.8 eV off."}, "notes": ["The remaining notes are on the crystal's structure and ground state.", "The ground state's two gaps alone don't show whether spin–orbit coupling has inverted the bands.", "r²SCAN+rVV10 puts Cu's and Ag's filled d levels too high, so such a compound's gap is typically 0.6 to 1.1 eV too narrow, and can close.", "With spin–orbit coupling a gap in r²SCAN+rVV10 is usually too narrow, unless the bands are inverted, so it needn't be nearer the real one than the gap without."], "caution": "Some of these results are doubtful; see the notes after them.", "values": {"host_band_gap_eV": 0.94, "stable_charges": [0, -2], "further_charges_may_be_stable": true, "transition_levels": [{"charges": "0/-2", "above_valence_band_eV": null, "below_conduction_band_eV": null}], "formation_energy_with_fermi_level_at_valence_band_top_eV": {"0": null, "-1": 3.22, "-2": 3.42, "-3": 4.84}, "formation_energy_with_fermi_level_in_mid_gap_eV": null, "growth_for_these_energies": {"favours_the_defect": "most", "chemical_potentials_from_elements_at_0_K_eV": {"Te": -0.43}, "in_equilibrium_with": ["the phases into which the crystal would decompose, in its place", "solid CuGaTe₂ from the Materials Project", "solid Cu₃Ga from the Materials Project", "solid GaTe from the Materials Project"]}, "opposite_growth": {"chemical_potentials_from_elements_at_0_K_eV": {"Te": -0.06}, "in_equilibrium_with": ["the phases into which the crystal would decompose, in its place", "elemental As", "solid GaAs from the Materials Project", "solid CuGaTe₂ from the Materials Project", "solid CuGa₅Te₈ (structure by analogy)"], "adds_to_formation_energy_eV": 0.37}}, "structure": {"cell": {"a": 4.141, "c": 17.755}, "sites": [["Cu", "2a", 0, 0, 0], ["Ga", "4e", 0, 0, 0.3266], ["As", "2c", 0, 0.5, 0.25], ["Te", "4f", 0, 0.5, 0.582]], "relaxed_in": "r²SCAN+rVV10", "starting_structure": "a calculated one, made by putting other elements into a structure from the Materials Project or the Crystallography Open Database and relaxing it with the learned potential PET-OMat"}, "ground_state": {"method": "r²SCAN+rVV10", "program": "our DFT code", "energy_above_hull_meV_per_atom": 17, "magnetic_order": "none"}, "notes_on_the_results": {"notes": ["Charges from +2 to −4 were calculated, in a supercell of 54 atoms whose images lie 12.4 Å apart. There, at one mean-value k-point, away from Γ, VASP relaxed 18 defect structures with PBEsol, and then, with r²SCAN+rVV10, the best at each charge that the defect held. A relaxation stops, often at its first step in the second functional, once it is predicted to gain under 4 meV more in the first or 8 meV in the second, and that gain is counted. One that runs out of steps may have up to 50 meV left. The size correction (after Kumagai and Oba) uses a static permittivity of 12.3 to 12.5 by axis, from our DFT code's perturbation theory with r²SCAN. That functional gives this crystal a direct gap of only 0.42 eV, so the permittivity is a rough one, from a coarse k-mesh that avoids the points of high symmetry.", "Aligned by the mean electrostatic potential, HSE06's valence-band top lies 0.36 eV below r²SCAN+rVV10's, and its conduction-band bottom 0.19 eV above r²SCAN+rVV10's, whose gap is 0.40 eV with the supercell's settings. These values leave out spin–orbit coupling, which narrows the ground state's gap by 0.15 eV. Unless it is said below, a deep level stays put while those edges move, so its depth changes by that edge's shift.", "It isn't clear whether one of its orbitals shifts with a band edge from r²SCAN to HSE06, which leaves its acceptor level (between 0.12 and 0.52 eV above the valence-band top) unsettled.", "At a charge of 0, its 2 nearest Cu (at first 2.53 Å away) move about 0.5 Å outwards, and its 2 nearest Ga (at first 2.63 Å away) move about 0.5 Å inwards. At a charge of −2, one Cu atom nearby moves 1.5 Å towards the site, and then has 1 Cu at 2.42 Å, 2 Ga at 2.48 to 2.65 Å and 1 Te at 2.75 Å, while one other Cu atom moves 1.4 Å towards the site.", "These energies put the crystal 17 meV per atom above its competing phases of other formulas, which is within the functional's error, so it is taken as level with them, which narrows the chemical potentials' range or fixes them.", "The following capture's numbers are only for information, and aren't settled, since its level may in truth be shallow. At a charge of −1 the defect can capture an electron from the conduction-band bottom, which frees 0.74 eV. The atoms then move, by 1.3 amu^½ Å in mass-weighted distance, and give 0.10 eV to phonons, so the emission peaks at 0.64 eV. Of that relaxation, 0.04 eV is the correction for the cell's size, mostly for the ions' polarisation beyond it. The motion and its forces are only those within the cell. They relax too little within the cell for the phonons' energy to be told from noise, but by a classical estimate the band is 0.17 eV wide at half its height at 300 K. As it came, that energy is 21 meV, for a Huang–Rhys factor of 4.7, which is only for information. The two states' parabolas cross 1.0 eV up, which is the classical barrier to capture without light. Any error in HSE06's gap passes into these energies. This capture is at the level (−1/−2), 0.20 eV above the valence-band top and 0.74 eV below the conduction-band bottom. That isn't among the levels above, since the state at a charge of −1 misses being stable by 0.32 eV where it comes nearest. In that state, with one unpaired electron and 52% of the atoms' spin on two Ga, two Cu and three Te, one Cu atom nearby moves 1.5 Å towards the site, and then has 1 Cu at 2.43 Å, 2 Ga at 2.50 to 2.68 Å and 1 Te at 2.75 Å, while one other Cu atom moves 1.4 Å towards the site.", "These numbers aren't settled, and are only for information. With the Fermi level at the valence-band top, the formation energy came out at 2.39 eV at a charge of 0. Counted from the valence-band top, the runs put the level (0/−2) at 0.52 eV. In mid-gap the formation energy came out at 2.39 eV.", "With the Fermi level at the valence-band top, the formation energy is 6.38 eV at a charge of −4. By these runs that charge is never stable, and in a larger cell the defect may not keep it.", "The size correction reaches 1.6 eV, so the energy at a charge of −3 is less sure. Only the nearest neighbours are listed, so longer bonds may be left out."]}, "run_times": {"this_property": ["Our DFT code, r²SCAN single point, 2 runs (6 atoms): 8 s (64 k-points) and 9 s (243 k-points) on 4 vCPUs (AMD EPYC).", "Our DFT code, r²SCAN single point with band energies, 3 runs (6 atoms): from 9 s (147 k-points, bands at 4 k-points) to 16 s (144 k-points, bands at 87 k-points) on 4 vCPUs (AMD EPYC), summing to 38 s.", "Our DFT code, HSE06 single point with band energies (6 atoms, 147 k-points, bands at 4 k-points): 87 s on 16 vCPUs (AMD EPYC).", "Our DFT code, HSE06 single point (6 atoms, 147 k-points): 37 s on 16 vCPUs (AMD EPYC).", "Our DFT code, r²SCAN DFPT permittivity and Born charges with their ground state (6 atoms, 64 k-points): 4.2 min on 4 vCPUs (AMD EPYC).", "Our DFT code, r²SCAN DFPT Γ-point phonons with their ground state (6 atoms, 64 k-points): 18 min on 4 vCPUs (AMD EPYC).", "pydefect, finite-size charge corrections, 21 runs: 2 to 3 s each on 4 vCPUs, summing to 54 s.", "Its runs, timed or not, include those on the perfect crystal, and any on an element, but not those behind its hull of competing phases."]}}